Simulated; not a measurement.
{"series": "F adatoms on faces of Cu", "what_changes": "the face", "about": "These values are gathered from the members' own records, and the series may have further members that aren't given here. A pair of members is compared in the methods that have both. The methods disagree on it if two put it in opposite orders, each by more than any stated margin, and it's otherwise too close to tell if one is within that margin. Signs are counted likewise. A percentage is null where the mean size is within the margin. Agreement between methods doesn't show that they're right.", "quantities": [{"quantity": "barrier for hopping, in the easiest direction, in eV", "methods_and_checks": ["Plane-wave PAW in the DFT code. Sites and paths were searched on a learned potential that was corrected to each member's first method, and were converged in every semilocal one, while any hybrid's values are single points. A barrier for hopping is the highest saddle on the lowest route that was found from the adatom's lowest site to a copy of it, less that site's energy. On flat faces, mostly of metals, r²SCAN+rVV10's barriers have a median error of 26% against 87 measurements, which misses our mark of 20%."], "members": [{"member": "Cu(100)", "r²SCAN+rVV10": 0.021, "PBEsol": 0.039, "RPBE": 0.092}, {"member": "Cu(110)", "r²SCAN+rVV10": 0.364, "PBEsol": 0.387, "RPBE": 0.378}, {"member": "Cu(111)", "r²SCAN+rVV10": 0.118, "PBEsol": 0.099, "RPBE": 0.068}], "agreement": {"margin": 0.02, "all methods": {"on_each_member's_sign": {"agree": 3, "disagree": 0}, "on_each_pair's_order": {"agree": 2, "disagree": 1}}, "PBEsol against r²SCAN+rVV10": {"on_each_member's_sign": {"agree": 3, "disagree": 0}, "on_each_pair's_order": {"agree": 3, "disagree": 0}, "mean_difference": 0.00733, "mean_absolute_difference_as_percent_of_the_mean_size": 11.9, "mean_absolute_difference_in_changes_between_members_as_percent_of_their_mean_size": 12.2}, "RPBE against r²SCAN+rVV10": {"on_each_member's_sign": {"agree": 3, "disagree": 0}, "on_each_pair's_order": {"agree": 2, "disagree": 1}, "mean_difference": 0.0117, "mean_absolute_difference_as_percent_of_the_mean_size": 26.8, "mean_absolute_difference_in_changes_between_members_as_percent_of_their_mean_size": 35.3}}}, {"quantity": "adsorption energy, in eV", "methods_and_checks": ["Plane-wave PAW in the DFT code. Sites and paths were searched on a learned potential that was corrected to each member's first method, and were converged in every semilocal one, while any hybrid's values are single points. An adsorption energy is from the clean slab and the free atom, and is negative where the atom binds. Against 26 measured adsorption energies of metal atoms, nearly all on metals, r²SCAN+rVV10's median error is 26% (0.53 eV; always guessing the measured median gives 15%), and it binds too strongly in 21. That misses our mark of 10%."], "members": [{"member": "Cu(100)", "r²SCAN+rVV10": -4.163, "PBEsol": -4.328, "RPBE": -3.769}, {"member": "Cu(110)", "r²SCAN+rVV10": -4.282, "PBEsol": -4.468, "RPBE": -3.933}, {"member": "Cu(111)", "r²SCAN+rVV10": -3.974, "PBEsol": -4.133, "RPBE": -3.57}], "agreement": {"margin": 0.02, "all methods": {"on_each_member's_sign": {"agree": 3, "disagree": 0}, "on_each_pair's_order": {"agree": 3, "disagree": 0}}, "PBEsol against r²SCAN+rVV10": {"on_each_member's_sign": {"agree": 3, "disagree": 0}, "on_each_pair's_order": {"agree": 3, "disagree": 0}, "mean_difference": -0.17, "mean_absolute_difference_as_percent_of_the_mean_size": 4.1, "mean_absolute_difference_in_changes_between_members_as_percent_of_their_mean_size": 8.8}, "RPBE against r²SCAN+rVV10": {"on_each_member's_sign": {"agree": 3, "disagree": 0}, "on_each_pair's_order": {"agree": 3, "disagree": 0}, "mean_difference": 0.382, "mean_absolute_difference_as_percent_of_the_mean_size": 9.2, "mean_absolute_difference_in_changes_between_members_as_percent_of_their_mean_size": 17.9}}}]}